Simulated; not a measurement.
{"formula": "GaAlSb2", "space_group": "I-42d", "property": "point defect", "of": {"defect": "Si on Ga's site"}, "method": {"name": "HSE06 supercell at one k-point, with the atoms held where r²SCAN+rVV10 left them after a search in PBEsol, and corrected for its size", "program": "VASP 6.6.1, with our DFT code for the band gap and the permittivities, and pydefect 0.10.1 for the correction", "known_error": "Twenty donors' levels were 0.13 eV from measured ones on average, but the eight deeper than 0.1 eV were 0.3 off and the worst 1.2."}, "notes": ["Charges from +1 to −3 were calculated, in a supercell of 48 atoms whose images lie 11.5 Å apart. There, at one mean-value k-point, away from Γ, VASP relaxed 18 defect structures with PBEsol, and then, with r²SCAN+rVV10, the best at each charge that the defect held. A relaxation stops, often at its first step in the second functional, once it is predicted to gain under 4 meV more in the first or 8 meV in the second, and that gain is counted. One that runs out of steps may have up to 50 meV left. The size correction (after Kumagai and Oba) uses a static permittivity of 13.4 to 13.5 by axis.", "Only the nearest neighbours are listed, so longer bonds may be left out.", "The remaining notes are on the crystal's structure and ground state.", "Without spin–orbit coupling, a narrow gap in r²SCAN+rVV10 of a compound of Sb, Te, Hg or Tl can be too wide as well as too narrow.", "With spin–orbit coupling a gap in r²SCAN+rVV10 is usually too narrow, so it needn't be nearer the real one than the gap without."], "caution": "Some of these results are doubtful; see the notes after them.", "structure": {"cell": {"a": 6.141, "c": 12.228}, "sites": [["Ga", "4a", 0, 0, 0], ["Al", "4b", 0, 0, 0.5], ["Sb", "8d", 0.2476, 0.25, 0.125]], "relaxed_in": "r²SCAN+rVV10", "starting_structure": "a calculated one from the Alexandria database"}, "values": {"host_band_gap_eV": 1.42, "stable_charges": [1, 0, -1], "transition_levels": [{"charges": "+1/0", "above_valence_band_eV": 1.38, "below_conduction_band_eV": 0.04}, {"charges": "0/-1", "above_valence_band_eV": 1.39, "below_conduction_band_eV": 0.03}]}, "ground_state": {"method": "r²SCAN+rVV10", "program": "our DFT code", "energy_above_hull_meV_per_atom": 3, "magnetic_order": "none"}, "notes_on_the_results": {"notes": ["VASP then ran HSE06 on three of the defect's structures and on the perfect cell, with the atoms held. Those are the states that were stable in r²SCAN or might become so, and the hybrid hasn't tested any other charge. The valence-band top is the perfect cell's highest level, moved by r²SCAN's step from its k-point to the true top, and the gap of 1.4 eV is HSE06's by our DFT code. These values leave out spin–orbit coupling, which narrows the ground state's gap by 0.21 eV.", "As the Fermi level rises through the gap, the defect's charge goes from +1 to 0, then −1. (+1/0) lies 1.38 eV above the valence-band top and 0.04 eV below the conduction-band bottom. (0/−1) lies 1.39 eV above the valence-band top and 0.03 eV below the conduction-band bottom.", "Counting from the valence-band top, the study from r²SCAN+rVV10's energies, in the same gap, has (+1/−1) at 1.23 eV.", "At a charge of +1, it has 4 Sb at 2.61 Å, where Ga had 4 Sb at 2.65 Å. At a charge of 0, with one unpaired electron and 58% of the atoms' spin on one Si and two Sb, it has 4 Sb at 2.65 Å, where Ga had 4 Sb at 2.65 Å. At a charge of −1, it has 3 Sb at 2.64 Å and 2 Al at 3.00 to 3.04 Å, where Ga had 4 Sb at 2.65 Å (of which 1 Sb is now 4.07 Å away), and lies 1.7 Å off the site.", "The charge 0 is stable by only 0.01 eV, which is within this method's error, so it may not be stable at all. The level (0/−1) lies so near the conduction-band bottom that the charge −1 may not be stable."]}, "run_times": {"this_property": ["Our DFT code, r²SCAN single point, 2 runs (8 atoms): 7 s (36 k-points) and 7 s (200 k-points) on 4 vCPUs (AMD EPYC).", "Our DFT code, r²SCAN single point with band energies, 3 runs (8 atoms): from 7 s (75 k-points, bands at 4 k-points) to 10 s (36 k-points, bands at 49 k-points) on 4 vCPUs (AMD EPYC), summing to 25 s.", "Our DFT code, HSE06 single point with band energies (8 atoms, 75 k-points, bands at 5 k-points): 89 s on 16 vCPUs (AMD EPYC).", "Our DFT code, r²SCAN DFPT Γ-point phonons, permittivity and Born charges with their ground state (8 atoms, 5×5×5 k-mesh, 9×9×9 k-mesh for the density and further k-points of its own for the field's response): 80 s on 16 vCPUs (AMD EPYC).", "pydefect, finite-size charge corrections, 21 runs: 2 to 3 s each on 4 vCPUs, summing to 43 s.", "Its runs, timed or not, include those on the perfect crystal, and the semilocal search for the defect's structures."]}}